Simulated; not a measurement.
{"formula": "CaMgSiO4", "space_group": "Pnma", "property": "the elastic constants, and the bulk, shear and Young's moduli", "method": {"name": "small strains, starting from the crystal as relaxed in vdW-DF-cx", "program": "VASP 6.6.1", "run_in": "vdW-DF-cx", "as_run": ["VASP strained the relaxed crystal, in vdW-DF-cx."], "in_general": "The cell is strained slightly along each independent direction, its atoms are relaxed, and the elastic constants are read from the stresses, in the ground state's own method and magnetic order. The moduli are Hill's means for a dense polycrystal at 0 K. They say how a perfect crystal gives at first, and nothing of when it yields or breaks. Our DFT code, VASP or ABINIT gives the forces and stresses, and our own scripts fit the constants to them. Outside our DFT code they also relax the atoms, and they correct VASP's stress for its cutoff."}, "notes": ["VASP strained the relaxed crystal, in vdW-DF-cx."], "values": {"bulk_modulus_in_GPa": 105, "shear_modulus_in_GPa": 56, "Young's_modulus_in_GPa": 142}, "structure": {"cell": {"a": 11.08, "b": 6.376, "c": 4.835}, "sites": [["Ca", "4c", 0.2237, 0.25, 0.4785], ["Mg", "4a", 0, 0, 0], ["Si", "4c", 0.4188, 0.25, 0.9123], ["O", "4c", 0.0525, 0.25, 0.7469], ["O", "4c", 0.4224, 0.25, 0.2494], ["O", "8d", 0.1481, 0.5438, 0.2723]], "relaxed_in": "vdW-DF-cx", "starting_structure": "a measured one from the Crystallography Open Database"}, "notes_on_the_results": {"notes": ["Elastic constants in GPa (atoms relaxed under strains of about 1%, x along a and y in the plane of a and b): C₁₁ = 147, C₁₂ = 75.9, C₁₃ = 58.9, C₂₂ = 178, C₂₃ = 70.8, C₃₃ = 220, C₄₄ = 60.9, C₅₅ = 60.6, C₆₆ = 48.8.", "A polycrystal, by Hill's mean: bulk modulus 105 GPa, shear modulus 55.8 GPa, Young's modulus 142 GPa, Poisson's ratio 0.27."]}, "run_times": {"this_calculation": ["The learned potential PET-OMat, finite-difference Hessian to precondition DFT's relaxation, 7 runs (28 atoms): 9 to 11 s each on 4 vCPUs (Intel Xeon), summing to 69 s.", "VASP, vdW-DF-cx relaxation in a fixed cell for the elastic constants, 7 runs (28 atoms, 60 k-points): from 2.5 min (2 steps) to 12 min (3 steps) on 32 vCPUs (AMD EPYC), summing to 52 min.", "Together these used 28 vCPU-hours."]}}